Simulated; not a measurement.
{"formula": "Bi14MoO24", "space_group": "P1", "property": "refractive index and optical absorption", "method": {"name": "r²SCAN by independent particles, moved to HSE06's gap, without excitons, local fields, phonons or spin–orbit coupling", "program": "dft", "known_error": "In our tests on 54 crystals with direct gaps over 1.2 eV, it missed the refractive index measured below the gap by 3% on average, while Abbe numbers were about a quarter too high, and absorption near the edge was often only half the measured."}, "notes": ["If p, d or f levels of Bi form a band edge, spin–orbit coupling mixes them, which can brighten a weak or forbidden transition, though not one that parity forbids.", "The onsets share the error of HSE06's gap. In our tests on 25 oxides of early transition metals to which it gave 2 to 4 eV, HSE06 missed the measured gap, mostly an edge of absorption, by 0.4 eV on average, and was usually too wide.", "Coordinates of k are in the reciprocal axes of the conventional cell.", "The remaining notes are on the crystal's structure and ground state.", "With spin–orbit coupling a gap in r²SCAN is usually too narrow, so it needn't be nearer the real one than the gap without."], "caution": "Some of these results are doubtful; see the notes after them.", "values": {"refractive_index_at_long_wavelengths": 2.28, "electronic_permittivity": 5.18, "refractive_index_at_589_nm": 2.37, "refractive_index_at_589_nm_by_polarisation": {"at 16° from b": 2.36, "at 9° from a": 2.37, "at 19° from c": 2.38}, "birefringence_at_long_wavelengths": 0.013, "birefringence_at_589_nm": 0.015, "abbe_number": 18, "onset_of_direct_absorption_at_1_per_μm_eV": 3.96, "onset_above_band_gap_eV": 0.16, "onset_of_direct_absorption_at_10_per_μm_eV": 4.18, "direct_absorption_at_589_nm_per_μm": 0, "efficiency_of_an_ideal_solar_cell_0.5_μm_thick_by_direct_absorption_percent": 0.1}, "structure": {"cell": {"a": 8.767, "b": 8.793, "c": 10.585, "alpha": 65.77, "beta": 65.8, "gamma": 89.85}, "sites": [["Bi", "1a", 0, 0, 0], ["Bi", "1a", 0.0249, 0.4947, 0.6617], ["Bi", "1a", 0.1157, 0.9342, 0.3539], ["Bi", "1a", 0.1979, 0.4081, 0.9973], ["Bi", "1a", 0.25, 0.8349, 0.6611], ["Bi", "1a", 0.3368, 0.339, 0.3229], ["Bi", "1a", 0.4061, 0.8055, 0.0034], ["Bi", "1a", 0.5345, 0.7504, 0.318], ["Bi", "1a", 0.5992, 0.2128, -0.0007], ["Bi", "1a", 0.6788, 0.7156, 0.6681], ["Bi", "1a", 0.745, 0.1459, 0.3212], ["Bi", "1a", 0.8145, 0.6225, 0.9784], ["Bi", "1a", 0.9042, 0.0591, 0.6675], ["Bi", "1a", 0.942, 0.5545, 0.3175], ["Mo", "1a", 0.4839, 0.3031, 0.6315], ["O", "1a", 0.0099, 0.8743, 0.8229], ["O", "1a", 0.0727, 0.5807, 0.816], ["O", "1a", 0.0896, 0.399, 0.4183], ["O", "1a", 0.1386, 0.7688, 0.1698], ["O", "1a", 0.1646, 0.0316, 0.5088], ["O", "1a", 0.226, 0.7328, 0.5081], ["O", "1a", 0.2713, 0.209, 0.6973], ["O", "1a", 0.2882, 0.2733, 0.1709], ["O", "1a", 0.3545, 0.6484, 0.9067], ["O", "1a", 0.4717, 0.9462, 0.1619], ["O", "1a", 0.4674, 0.6065, 0.1565], ["O", "1a", 0.4873, 0.4663, 0.6887], ["O", "1a", 0.581, 0.3951, 0.4268], ["O", "1a", 0.5886, 0.9032, 0.4164], ["O", "1a", 0.5984, 0.1497, 0.7002], ["O", "1a", 0.645, 0.2733, 0.1527], ["O", "1a", 0.711, 0.8171, 0.8247], ["O", "1a", 0.769, 0.516, 0.8177], ["O", "1a", 0.7994, 0.7841, 0.1472], ["O", "1a", 0.8468, 0.1549, 0.9057], ["O", "1a", 0.8663, 0.9766, 0.5079], ["O", "1a", 0.9229, 0.6742, 0.5084], ["O", "1a", 0.9603, 0.0917, 0.1755], ["O", "1a", 0.9832, 0.4619, 0.1449]], "relaxed_in": "r²SCAN", "starting_structure": "a calculated one from the Materials Project"}, "ground_state": {"method": "r²SCAN", "program": "dft", "energy_above_hull_meV_per_atom": 0, "magnetic_order": "none"}, "notes_on_the_results": {"notes": ["Every transition is moved up by 0.64 eV, which makes the least direct gap 3.86 eV, as in HSE06. The band gap in HSE06 is 3.80 eV, and without phonons nothing is absorbed between the two.", "The transition across r²SCAN's least direct gap, at a point near k = (0, 0, 0.08), is weak: its Kane energy 2|p|²/m is 0.03 eV, as a mean over polarisations. The first transition at that point whose mean Kane energy is 1 eV or more lies 0.54 eV higher.", "The polarisations' onsets lie close together: their spread, from where one reaches 1 per μm to where all do, is 0.03 eV.", "Up to 11 eV, the mean ε₂, smoothed, has peaks of 7.1 at 6.0 eV and 6.8 at 8.2 eV.", "Spin–orbit coupling, which is left out, narrows the least direct gap by 0.35 eV, and may move the onsets by as much.", "The remaining notes are on the crystal's structure and ground state.", "The ground state's band edges weren't searched for again with spin–orbit coupling, so its gap with that may be too wide.", "Without spin–orbit coupling, a wide gap in r²SCAN of an oxide of Bi is typically within about 10% of the measured edge of absorption."]}, "run_times": {"this_property": ["HSE06 single point with band energies (39 atoms, 12 k-points, bands at 10 k-points): 3.6 min on 32 vCPUs (Intel Xeon).", "r²SCAN single point with independent-particle optics, 2 runs (39 atoms, 36 k-points): 63 s (1 k-point for the optics, 71 empty bands) and 23 min (138 empty bands) on 16 vCPUs (AMD EPYC).", "Together these used 8.4 vCPU-hours."]}}